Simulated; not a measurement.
{"formula": "Cu2TiSe3", "space_group": "C2/m", "property": "point defect", "of": {"defect": "Cu vacancy", "site": ["Cu", "4i", 0.2898, 0, 0.5626]}, "method": {"name": "HSE06 supercell at one k-point, with the atoms held where r²SCAN left them after a search in PBEsol, and corrected for its size", "program": "VASP 6.6.1, with our DFT code for the band gap and the permittivities, and pydefect 0.10.1 for the correction"}, "notes": ["Charges from +1 to −1 were calculated, in a supercell of 48 atoms whose images lie 10.1 Å apart. There, at one mean-value k-point, away from Γ, VASP relaxed eight defect structures with PBEsol, and then, with r²SCAN, the best at each charge that the defect held. A relaxation stops, often at its first step in the second functional, once it is predicted to gain under 4 meV more in the first or 8 meV in the second, and that gain is counted. One that runs out of steps may have up to 50 meV left. The size correction (after Kumagai and Oba) uses a static permittivity of 12 to 31 by axis, from our DFT code's perturbation theory with r²SCAN. That functional gives this crystal a direct gap of only 0.47 eV, so the permittivity is a rough one, from a coarse k-mesh that avoids the points of high symmetry. Of two sites it is on the one that is lowest at a charge of −1, by 0.57 eV in PBEsol. Its other charges were started only there, and on another site its levels may differ.", "A shallow level's depth isn't the hybrid's own, since the model takes its mass and permittivity from the study in r²SCAN.", "The remaining notes are on the crystal's structure and ground state.", "r²SCAN puts Cu's and Ag's filled d levels too high, so such a compound's gap is typically 0.6 to 1.1 eV too narrow, and can close."], "caution": "Some of these results are doubtful; see the notes after them.", "structure": {"cell": {"a": 18.724, "b": 3.758, "c": 6.691, "beta": 95.09}, "sites": [["Cu", "4i", 0.0418, 0, 0.1635], ["Cu", "4i", 0.2898, 0, 0.5626], ["Ti", "4i", 0.3532, 0, 0.9427], ["Se", "4i", 0.0901, 0, 0.8431], ["Se", "4i", 0.2448, 0, 0.2107], ["Se", "4i", 0.4172, 0, 0.6409]], "relaxed_in": "r²SCAN", "starting_structure": "a calculated one, made by putting other elements into a structure from the Materials Project or the Crystallography Open Database and relaxing it with the learned potential PET-OMat"}, "values": {"host_band_gap_eV": 0.84, "stable_charges": [0, -1], "transition_levels": [{"charges": "0/-1", "above_valence_band_eV": 0.03, "below_conduction_band_eV": 0.81, "kind": "shallow acceptor"}]}, "ground_state": {"method": "r²SCAN", "program": "our DFT code", "energy_above_hull_meV_per_atom": 0, "magnetic_order": "none"}, "notes_on_the_results": {"notes": ["VASP then ran HSE06 on two of the defect's structures and on the perfect cell, with the atoms held. Those are the states that were stable in r²SCAN or might become so, and the hybrid hasn't tested any other charge. The valence-band top is the perfect cell's highest level, moved by r²SCAN's step from its k-point to the true top, and the gap of 0.8 eV is HSE06's by our DFT code.", "As the Fermi level rises through the gap, the defect's charge goes from 0 to −1. (0/−1) is shallow: no deeper state of its hole was found, and a hydrogen-like model with a calculated band mass of 0.59 free-electron masses binds it by roughly 0.026 eV. No positive state was found to be stable in the gap.", "Counting from the valence-band top, the study from r²SCAN's energies, in the same gap, has (0/−1) shallow, about 0.026 eV from the valence-band top by a hydrogen-like model.", "At a charge of −1, its 4 nearest Se (at first 2.40 to 2.53 Å away) move about 0.05 Å inwards, its 2 nearest Cu (at first 2.50 Å away) move about 0.1 Å inwards, and its nearest Ti (at first 2.71 Å away) moves about 0.1 Å inwards.", "In HSE06 some of the charge is in a band at a charge of 0, so that state is left out.", "These further numbers aren't settled. A state at a charge of 0 isn't counted, since some of the charge is in a band. If it is counted, then by HSE06's own states, at 0 and −1, (0/−1) lies 0.03 eV above the valence-band top. The energy of so spread a hole depends on the cell. At its one k-point, the perfect crystal's highest filled level lies 0.18 eV below the valence-band top, and the hole gains up to 0.14 eV by exchange with itself."], "on_the_method": {"known_error": "This sort of defect wasn't checked systematically, but donors' levels deeper than 0.1 eV were 0.3 eV from measured ones on average, and anion vacancies' 0.5 eV."}}, "run_times": {"this_property": ["Our DFT code, r²SCAN single point (12 atoms, 36 k-points): 9 s on 4 vCPUs (Intel Xeon).", "Our DFT code, HSE06 single point with band energies (12 atoms, 80 k-points, bands at 4 k-points): 4.3 min on 16 vCPUs (AMD EPYC).", "Our DFT code, HSE06 single point (12 atoms, 80 k-points): 3.1 min on 16 vCPUs (AMD EPYC).", "Our DFT code, r²SCAN single point with band energies (12 atoms, 135 k-points, bands at 4 k-points): 23 s on 4 vCPUs (Intel Xeon).", "Our DFT code, r²SCAN DFPT permittivity and Born charges with their ground state (12 atoms, 36 k-points): 3.6 min on 16 vCPUs (AMD EPYC).", "Our DFT code, r²SCAN DFPT Γ-point phonons with their ground state (12 atoms, 36 k-points): 16 min on 16 vCPUs (AMD EPYC).", "pydefect, finite-size charge corrections, 8 runs: 2 to 3 s each on 4 vCPUs (AMD EPYC), summing to 23 s.", "Its runs, timed or not, include those on the perfect crystal, and the semilocal search for the defect's structures."]}}